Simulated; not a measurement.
{"formula": "V(PO4)F", "space_group": "C2/c", "property": "electric field gradients and quadrupole couplings", "method": {"name": "r²SCAN+U (U = 1 eV on V)", "program": "dft", "known_error": "In our tests on 74 crystals, none a known magnet or with a U, 83 quadrupole couplings lay typically 10% from the measured ones, but small ones can be far off, and in four salts with nearly degenerate d orbitals Fe's Mössbauer splittings were mostly 1.6 to 3 times too large."}, "notes": ["The gradients are for atoms at rest. Vzz is the tensor's principal value of largest size. A coupling is the size of eQVzz/h, for the isotope's tabulated quadrupole moment Q (Stone, IAEA, INDC(NDS)-0833, 2021). A site's number counts its element's sites in the structure's order.", "The gradients are those of the magnetic state, whose order, uneven filling of the orbitals or slight distortion can give a site a gradient or an asymmetry that the structure's symmetry forbids. Where it makes a site's atoms differ, the largest is given. An NQR line leaves out the hyperfine field of that order, which would split it.", "The remaining notes are on the crystal's structure and ground state.", "r²SCAN+U can choose the wrong magnetic order, or give one to a crystal that really has none.", "A U can give moments to a compound with one d electron that really has none, as it does the metal SrVO₃, and VO₂, whose ions really pair."], "caution": "The crystal's structure or ground state is in some doubt; see the notes after the results.", "values": {"sites": {"V": {"Vzz_1e21_V_per_m2": -5.52, "asymmetry": 0.37, "Vzz_axis": "towards a neighbouring O", "isotope": "51V", "quadrupole_coupling_size_MHz": 6.94, "highest_NQR_line_MHz": 1.47}, "P": {"Vzz_1e21_V_per_m2": -0.85, "asymmetry": 0.74}, "O1": {"Vzz_1e21_V_per_m2": 9.14, "asymmetry": 0.11, "isotope": "17O", "quadrupole_coupling_size_MHz": 5.66, "highest_NQR_line_MHz": 1.69}, "O2": {"Vzz_1e21_V_per_m2": 9.49, "asymmetry": 0.01, "isotope": "17O", "quadrupole_coupling_size_MHz": 5.87, "highest_NQR_line_MHz": 1.76}, "F": {"Vzz_1e21_V_per_m2": 12.2, "asymmetry": 0.03}}}, "structure": {"cell": {"a": 7.174, "b": 7.161, "c": 7.151, "beta": 118.05}, "sites": [["V", "4c", 0.25, 0.25, 0], ["P", "4e", 0, 0.1224, 0.25], ["O", "8f", 0.1044, 0.2524, 0.1537], ["O", "8f", 0.1706, 0.0068, 0.426], ["F", "4e", 0, 0.6663, 0.25]], "relaxed_in": "r²SCAN+U (U = 1 eV on V)", "starting_structure": "a calculated one from the Materials Project"}, "ground_state": {"method": "r²SCAN+U", "program": "dft", "energy_above_hull_meV_per_atom": 0, "magnetic_order": "ferromagnetic", "kind_of_order_is_decided_in_this_method": false}, "notes_on_the_results": {"notes": ["By Löwdin's projections, V's d orbitals hold 3.00 electrons, and dxy + dx²−y² − (dxz + dyz)/2 − dz² is −0.34, with z along the axis of Vzz. These counts move charge from anions to cations, so they compare only between sites with like neighbours, and to about 0.03 electron. A positive imbalance makes Vzz more positive, but uneven p orbitals, which aren't counted, often outweigh it.", "The remaining notes are on the crystal's structure and ground state.", "The magnetic order is undecided, since the lowest states are too close to rank with confidence.", "The gap depends on the order: in r²SCAN+U and on the same k-points, another state, with opposed spins and no net moment, has a gap that is 0.11 eV wider.", "The electrons with a U may settle in several states, and this is the lowest that a search found in this cell."]}, "run_times": {"this_property": ["r²SCAN+U single point with electric field gradients (14 atoms, 384 k-points, spin-polarised): 13 s on 16 vCPUs (AMD EPYC).", "r²SCAN+U single point (14 atoms, 384 k-points, spin-polarised): 28 s on 16 vCPUs (AMD EPYC).", "Together these used 11 vCPU-minutes."]}}